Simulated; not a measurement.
{"formula": "TaPdB", "space_group": "Cmcm", "property": "Bader charges", "method": {"name": "r²SCAN, with Bader's analysis of the density", "program": "our DFT code", "known_error": "In our tests on over 100 crystals, our DFT code's and VASP's mean charges of an element differed by 0.01 e in the median, and by about 0.3 e at most, in perchlorates, where our DFT code's match a calculation with all the electrons."}, "notes": ["A Bader charge is not an oxidation state: in a salt it's usually smaller, and in an alloy it also counts how the atoms share the space.", "Our own script averages the atoms' charges, and gives any maximum of the density on a bond between two like atoms of a non-metal or metalloid to those atoms.", "Electrons between the atoms, as in an electride, count as an atom's unless the density has a maximum there.", "The values leave out spin–orbit coupling."], "structure": {"cell": {"a": 3.376, "b": 14.175, "c": 3.1}, "sites": [["Ta", "4c", 0, 0.0901, 0.25], ["Pd", "4c", 0, 0.3031, 0.25], ["B", "4c", 0, 0.4687, 0.25]], "relaxed_in": "r²SCAN", "starting_structure": "a calculated one from the Open Quantum Materials Database"}, "values": {"mean_charges_e": {"Ta": 1.56, "Pd": -0.63, "B": -0.93}, "mean_basin_volumes_Å3": {"Ta": 12.1, "Pd": 16.2, "B": 8.7}}, "ground_state": {"method": "r²SCAN", "program": "our DFT code", "energy_above_hull_meV_per_atom": 0, "magnetic_order": "none"}, "run_times": {"this_property": ["Our DFT code, r²SCAN single point with Bader charges (6 atoms, 1,200 k-points): 22 s on 4 vCPUs (AMD EPYC)."]}}